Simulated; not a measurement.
{"formula": "BiCoPtO6", "space_group": "P-31c", "property": "band gap", "method": {"name": "HSE06, without phonons or spin–orbit coupling, but for the values that name the coupling", "program": "dft", "known_error": "In our tests on eight compounds of Cr, Fe, Co or Ni without moments, HSE06's gap was always wider than the measured one, by 0.5 to 2.3 eV, about as much as it lay above plain r²SCAN's."}, "notes": ["If this gap lies between the filled and the empty d levels of Co, HSE06 may overstate it, since in pyrite it sets such levels over 1 eV farther apart than GW does (Zhang and Jiang, 2021, Front. Chem. 9, 747972).", "HSE06's band edges were sought on its k-mesh, at points where the ground state's bands lie at or near their edges, and where its own levels pointed to a narrower gap. So a place that symmetry doesn't fix is usually taken from those bands, and is only rough.", "The change that spin–orbit coupling makes to the gap is from HSE06 made self-consistent with it.", "Coordinates of k are in the reciprocal axes of the conventional cell."], "caution": "Some of these results are doubtful; see the notes after them.", "structure": {"cell": {"a": 5.059, "c": 9.163}, "sites": [["Bi", "2b", 0, 0, 0], ["Co", "2c", "1/3", "2/3", 0.25], ["Pt", "2d", "2/3", "1/3", 0.25], ["O", "12i", 0.0124, 0.3697, 0.1344]], "relaxed_in": "r²SCAN+U (U = 2.3 eV on Co)", "starting_structure": "a calculated one from the Alexandria database"}, "values": {"band_gap_eV": 0.07, "gap_type": "indirect", "valence_top_at": "near k = (0.5, −0.08, 0.36)", "conduction_bottom_at": "near k = (0.66, −0.33, 0.23)", "least_direct_gap_eV": 0.19, "least_direct_gap_at": "near k = (0.66, −0.32, 0.24)", "band_gap_with_spin_orbit_eV": 0.13, "gap_type_with_spin_orbit": "direct", "valence_top_with_spin_orbit_at": "near k = (0.67, −0.33, 0.25)", "least_direct_gap_with_spin_orbit_eV": 0.13}, "ground_state": {"method": "r²SCAN+U", "program": "dft", "energy_above_hull_meV_per_atom": 70, "band_gap_eV": 0.0, "band_gap_with_spin_orbit_eV": 0.0, "magnetic_order": "none"}, "notes_on_the_results": {"notes": ["In so narrow a gap the coupling may have inverted the bands, which this calculation doesn't check.", "The remaining notes are on the crystal's structure and ground state.", "The crystal comes out as a metal with its U, which suits insulators: a U favours moments, and an order of charges or orbitals that would open a gap can be missed.", "Spin–orbit coupling takes the ground state's density of states at the Fermi level from 0.31 to 0.22 per eV per atom."]}, "run_times": {"this_property": ["HSE06 single point with band energies, 7 runs (18 atoms, 75 k-points): from 26 s (bands at 8 k-points) to 84 s (bands at 19 k-points) on 16 vCPUs, summing to 6.3 min.", "HSE06 single point (18 atoms, 75 k-points): 16 s on 16 vCPUs (Intel Xeon).", "r²SCAN single point (18 atoms, 48 k-points): 6 s on 4 vCPUs (AMD EPYC).", "r²SCAN single point (18 atoms, 600 k-points): 9 s on 16 vCPUs (AMD EPYC).", "r²SCAN single point with band energies (18 atoms, 320 k-points, bands at 144 k-points): 38 s on 16 vCPUs (Intel Xeon).", "r²SCAN+SOC single point with band energies (18 atoms, 196 k-points, with a search for the band edges over many further k-points): 23 s on 16 vCPUs (Intel Xeon).", "HSE06+SOC single point with band energies, 3 runs (18 atoms, 75 k-points): from 10 min (bands at 3 k-points) to 12 min (bands at 11 k-points) on 32 vCPUs (Intel Xeon), summing to 33 min.", "Together these used 20 vCPU-hours.", "Of these, the runs added for a hybrid functional (methods run: HSE06) used 63 vCPU-minutes.", "Of these, the runs added for HSE06 with spin–orbit coupling (methods run: HSE06, r²SCAN, r²SCAN+SOC, HSE06+SOC) used 19 vCPU-hours.", "A calculation may also rest on runs that weren't added for it."]}}